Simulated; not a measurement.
{"formula": "Mg4Au3Bi", "space_group": "R-3m", "property": "plasma frequency and Fermi velocity", "method": {"name": "r²SCAN", "program": "The DFT code and BoltzTraP2 26.3.1", "known_error": "In our tests on 28 metals, its plasma frequencies missed the measured ones by 13% in the median and were mostly too high, most of all in the magnets Fe and FeSn, at 1.7 and 2.6 times the measured."}, "notes": ["BoltzTraP2 interpolated the bands from 396 irreducible k-points. The sums over the Fermi surface are at 300 K, without spin–orbit coupling. The plasma frequency is Drude's, unscreened. All electrons are taken to have one mean free path λ, which isn't calculated. Correlations that make electrons heavier are left out."], "structure": {"cell": {"a": 4.651, "c": 25.762}, "sites": [["Mg", "6c", 0, 0, 0.1096], ["Mg", "6c", 0, 0, 0.3722], ["Au", "3a", 0, 0, 0], ["Au", "6c", 0, 0, 0.2662], ["Bi", "3b", 0, 0, 0.5]], "relaxed_in": "r²SCAN", "starting_structure": "a calculated one from the Alexandria database"}, "values": {"plasma_frequency_eV": 6.13, "rms_fermi_velocity_1e5_m_per_s": 10.4, "resistivity_times_mean_free_path_1e-16_ohm_m2": 14.1, "lowest_plasma_frequency_eV": 6.09, "highest_plasma_frequency_eV": 6.22, "resistivity_times_mean_free_path_along_best_axis_1e-16_ohm_m2": 13.5, "resistivity_times_mean_free_path_along_worst_axis_1e-16_ohm_m2": 14.4}, "ground_state": {"method": "r²SCAN", "program": "dft", "energy_above_hull_meV_per_atom": 69, "magnetic_order": "none"}, "notes_on_the_results": {"notes": ["The plasma frequency is 6.09 eV in the ab plane and 6.22 along c, with a root mean square of 6.13. On their own k-mesh, these sums have 0.27 states per eV and atom at the Fermi level.", "The resistivity times λ is 14.4 × 10⁻¹⁶ Ω m² in the ab plane and 13.5 along c, with a harmonic mean of 14.1."]}, "run_times": {"this_property": ["r²SCAN single point with band energies (8 atoms, 338 k-points, bands at 58 k-points): 25 s on 4 vCPUs (Intel Xeon).", "r²SCAN single point with band energies, 4 runs (8 atoms, 338 k-points): from 14 s (bands at 144 k-points) to 26 s (bands at 396 k-points) on 16 vCPUs (Intel Xeon), summing to 79 s.", "BoltzTraP2, band interpolation and Boltzmann transport, 3 runs (8 atoms, 4 bands): from 14 s (396 irreducible k-points) to 19 s (144 irreducible k-points) on 4 vCPUs (Intel Xeon), summing to 48 s.", "Together these used 26 vCPU-minutes."]}}